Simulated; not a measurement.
{"formula": "Y3Rh2Ge2", "space_group": "Pbcm", "property": "plasma frequency and Fermi velocity", "method": {"name": "r²SCAN", "program": "The DFT code and BoltzTraP2 26.3.1", "known_error": "In our tests on 28 metals, its plasma frequencies missed the measured ones by 13% in the median and were mostly too high, most of all in the magnets Fe and FeSn, at 1.7 and 2.6 times the measured."}, "notes": ["BoltzTraP2 interpolated the bands from 1143 irreducible k-points. The sums over the Fermi surface are at 300 K, without spin–orbit coupling. The plasma frequency is Drude's, unscreened. All electrons are taken to have one mean free path λ, which isn't calculated. Correlations that make electrons heavier are left out."], "values": {"plasma_frequency_eV": 2.08, "rms_fermi_velocity_1e5_m_per_s": 2.5, "resistivity_times_mean_free_path_1e-16_ohm_m2": 30.8, "lowest_plasma_frequency_eV": 1.61, "highest_plasma_frequency_eV": 2.77, "resistivity_times_mean_free_path_along_best_axis_1e-16_ohm_m2": 19.3, "resistivity_times_mean_free_path_along_worst_axis_1e-16_ohm_m2": 44.1}, "structure": {"cell": {"a": 5.559, "b": 7.819, "c": 13.243}, "sites": [["Y", "4d", 0.1297, 0.2386, 0.25], ["Y", "8e", 0.3547, 0.6028, 0.1007], ["Rh", "8e", 0.1299, 0.5406, 0.5917], ["Ge", "4c", 0.1534, 0.25, 0], ["Ge", "4d", 0.3686, 0.887, 0.25]], "relaxed_in": "r²SCAN", "starting_structure": "a calculated one from the Materials Project"}, "ground_state": {"method": "r²SCAN", "program": "dft", "energy_above_hull_meV_per_atom": 7, "magnetic_order": "none"}, "notes_on_the_results": {"notes": ["The plasma frequency is 2.77 eV along b, 1.63 along a and 1.61 along c, with a root mean square of 2.08. On their own k-mesh, these sums have 0.54 states per eV and atom at the Fermi level.", "The resistivity times λ is 19.3 × 10⁻¹⁶ Ω m² along b, 43.5 along c and 44.1 along a, with a harmonic mean of 30.8."]}, "run_times": {"this_property": ["r²SCAN single point with band energies, 10 runs (28 atoms, 105 k-points): from 47 s (bands at 32 k-points) to 4.1 min (bands at 320 k-points) on 16 vCPUs (Intel Xeon), summing to 26 min.", "BoltzTraP2, band interpolation and Boltzmann transport, 5 runs (28 atoms, 11 bands): from 3 s (32 irreducible k-points) to 9 s (1,143 irreducible k-points) on 4 vCPUs (Intel Xeon), summing to 23 s.", "Together these used 6.9 vCPU-hours."]}}